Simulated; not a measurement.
{"formula": "CdSnAs2", "space_group": "I-42d", "property": "relaxed structure and ground state", "method": {"name": "PBEsol", "program": "VASP 6.6.1", "in_general": "The crystal is relaxed with density functional theory in VASP, a plane-wave PAW code, using PBEsol, a GGA functional, with spin. DFT starts from a learned potential's guess (PET-MAD or PET-OMat) where that lies near the starting structure, and from the starting structure too where the guess goes far. A few collinear magnetic orders are tried wherever a moment survives, and the relaxation keeps the starting symmetry unless such an order lowers it. All this is at 0 K, for perfectly ordered crystals, without zero-point energy, spin–orbit coupling, a Hubbard U or long-range dispersion forces. VASP gives the energies, forces and stresses, and our own optimiser moves the atoms and the cell, with the stress corrected for the finite cutoff."}, "values": {"volume_Å3_per_atom": 27.96, "density_g_per_cm3": 5.66, "formation_energy_eV_per_atom": -0.085, "band_gap_eV": 0.0, "magnetic_order": "none"}, "structure": {"cell": {"a": 6.107, "c": 11.996}, "sites": [["Cd", "4a", 0, 0, 0], ["Sn", "4b", 0, 0, 0.5], ["As", "8d", 0.2511, 0.25, 0.125]], "relaxed_in": "PBEsol", "starting_structure": "a calculated one from the Materials Project", "before_relaxation": {"space_group": "I-42d", "cell": {"a": 6.146, "c": 12.042}, "sites": [["Cd", "4a", 0, 0, 0], ["Sn", "4b", 0, 0, 0.5], ["As", "8d", 0.2546, 0.25, 0.125]]}}, "notes_on_the_results": {"notes": ["Relaxed CdSnAs₂: space group I-42d, 8 atoms in the primitive cell, 27.96 Å³ per atom, 5.66 g/cm³", "Neighbours: Cd has 4 As at 2.63 Å [CdAs₄ tetrahedron]. Sn has 4 As at 2.62 Å [SnAs₄ tetrahedron]. As has 2 Sn at 2.62 Å and 2 Cd at 2.63 Å.", "Formation energy: −0.085 eV per atom, from hcp Cd (space group P6_3/mmc), white Sn (space group I4_1/amd; PBEsol puts this form 30 meV per atom lower than grey Sn) and grey As (space group R-3m).", "Magnetism: no moments survive from a start with parallel spins.", "Band gap (PBEsol): none, or under 0.05 eV, as the valence and conduction bands touch or nearly do. They are at most 0.01 eV apart, and the search goes no further. The density of states at the Fermi level, averaged over about 0.1 eV, is under 0.02 per eV per atom."]}, "run_times": {"this_calculation": ["VASP, PBEsol single point, 3 runs (8 atoms): from 37 s (3×3×3 k-mesh, spin-polarised, light settings) to 41 s (128 k-points) on 16 vCPUs, summing to 1.9 min.", "The learned potential PET-OMat, finite-difference Hessian to precondition DFT's relaxation (8 atoms): 11 s on 4 vCPUs (AMD EPYC).", "VASP, PBEsol relaxation (8 atoms, 75 k-points, 3 steps): 82 s on 16 vCPUs (AMD EPYC).", "VASP, PBEsol single point with band energies (8 atoms, 5×5×5 k-mesh, bands at 323 k-points): 4.2 min on 16 vCPUs (AMD EPYC).", "Together these used 2.0 vCPU-hours."]}}